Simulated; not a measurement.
{"formula": "Cu2AsF6", "space_group": "C2/c", "property": "Bader charges", "method": {"name": "r²SCAN+U+rVV10 (U = 3 eV on Cu), with Bader's analysis of the density", "program": "our DFT code", "known_error": "In our tests on over 100 crystals, our DFT code's and VASP's mean charges of an element differed by 0.01 e in the median, and by about 0.3 e at most, in perchlorates, where our DFT code's match a calculation with all the electrons."}, "notes": ["Sites are numbered by element in the order of the structure's list, and are given only where an element's atoms differ by 0.05 e or more.", "A Bader charge is not an oxidation state: in a salt it's usually smaller, and in an alloy it also counts how the atoms share the space.", "Our own script averages the atoms' charges, and gives any maximum of the density on a bond between two like atoms of a non-metal or metalloid to those atoms.", "Electrons between the atoms, as in an electride, count as an atom's unless the density has a maximum there.", "The remaining notes are on the crystal's structure and ground state.", "r²SCAN+U+rVV10 can choose the wrong magnetic order, or give one to a crystal that really has none."], "caution": "The crystal's structure or ground state is in some doubt; see the notes after the results.", "structure": {"cell": {"a": 10.035, "b": 12.276, "c": 4.245, "beta": 114.56}, "sites": [["Cu", "8f", 0.1172, 0.1025, 0.1138], ["As", "4e", 0, 0.3885, 0.25], ["F", "8f", 0.0847, 0.2892, 0.1054], ["F", "8f", 0.0993, 0.0909, 0.5974], ["F", "8f", 0.1726, 0.385, 0.6909]], "relaxed_in": "r²SCAN+U+rVV10 (U = 3 eV on Cu)", "starting_structure": "a calculated one from the Alexandria database"}, "values": {"mean_charges_e": {"Cu": 1.14, "As": 2.06, "F": -0.72}, "charges_of_unlike_sites_e": {"F1": -0.69, "F2": -0.75, "F3": -0.73}, "mean_basin_volumes_Å3": {"Cu": 10.8, "As": 14.3, "F": 13.8}}, "ground_state": {"method": "r²SCAN+U+rVV10", "program": "our DFT code", "energy_above_hull_meV_per_atom": 144, "magnetic_order": "ferromagnetic", "kind_of_order_is_decided_in_this_method": false}, "notes_on_the_results": {"notes": ["The remaining notes are on the crystal's structure and ground state.", "The lowest calculated mixture of competing phases rests on the fitted energy of Cu, with which that metal's compounds are usually off by 0.1 eV for each of its atoms, and seldom by over 0.3. Alloys and other metal-rich compounds of Cu are left out in r²SCAN+U+rVV10, and one of them might lower the mixture.", "The magnetic order is undecided, since the lowest states are too close to rank with confidence.", "The crystal comes out as a metal with its U, which suits insulators: a U favours moments, and an order of charges or orbitals that would open a gap can be missed."]}, "run_times": {"this_property": ["Our DFT code, r²SCAN+U+rVV10 single point with Bader charges (18 atoms, 384 k-points, spin-polarised): 88 s on 16 vCPUs (AMD EPYC)."]}}